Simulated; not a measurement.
{"subject": "Diffusion of one Ta adatom on Rh(111) under 3% of biaxial compression", "series": ["Adatoms on Rh(111) under 3% of biaxial compression, in which the adatom changes", "Ta adatoms on Rh(111), under strain, in which the biaxial strain changes"], "substrate": "The cell has Rh₆₄ and one adatom, in 10.37 × 10.37 Å at 60°, and is 22.1 Å high. It was cut from the fcc crystal (a = 3.780 Å in PBEsol), with close-packed rows along x, and its lowest 32 atoms are held. The clean slab was relaxed in each semilocal method, also from one random shake, which found nothing lower by over 0.02 eV. No other reconstruction was tried, whatever the real face does.", "method": {"PBEsol": "Plane-wave PAW in the DFT code, with a cutoff of 420 eV (the middle of a smooth one), 3 × 3 k-points centred on Γ, Gaussian smearing of 0.15 eV extrapolated to zero, and a dipole correction. Sites and saddles were run without spin, unless a test of each found a lower magnetic state. Each site and saddle is converged to 0.03 eV/Å on DFT's own forces, and each saddle's DFT curvature along its path is negative or nearly zero, unless a doubt says otherwise. Forces had an SCF tolerance of 1e-6 eV an atom, which is looser than the default. Each energy had the default, and the program's search for lower electronic states. In a magnetic slab that search keeps the order of the slab's moments.", "r²SCAN+rVV10": "Converged in the same way at its own lattice constant (+0.2%), with a cutoff of 450 eV. Its points began at PBEsol's, and it had no search of its own for other sites or paths.", "RPBE": "Converged in the same way at its own lattice constant (+1.9%), with a cutoff of 420 eV. Its points began at PBEsol's, and it had no search of its own for other sites or paths.", "search": "The learned potential PET-MAD-S v1.6.0, corrected to this case's 13 PBEsol points, proposed the structures. From 6 unlike places it found 2 sites and traced 2 paths between sites, and 4 exchanges with one surface atom, of which DFT followed the lowest if it came within about 0.6 eV of the hops. Every energy here is DFT's, but which sites a saddle joins, and the stability of each point in other directions, rest on that corrected potential. An exchange that DFT didn't follow can still end far below the adatom's lowest site.", "left_out": "The energies have no zero-point or thermal part, and no spin–orbit coupling. The cell is neutral, and the surface has no defects but those named."}, "known_errors": ["No measurement on a strained, capped, alloyed or partly covered metal was compared. Against 87 measured barriers on flat faces, mostly of metals, r²SCAN+rVV10's median error is 26% (0.08 eV), more often too high than too low, which misses our mark of 20%. Between cases that share an adatom or a substrate and differ by over 0.1 eV, it has the right order in 169 of 186 pairs, with a mean error of 47% of the mean difference. The measurements have errors too, and those of different laboratories sometimes differ severalfold. On the 67 that all three have, the median errors are 25% in r²SCAN+rVV10, 26% in PBEsol and 19% in RPBE.", "Against 26 measured adsorption energies of metal atoms, nearly all on metals, r²SCAN+rVV10's median error is 26% (0.53 eV; always guessing the measured median gives 15%), and it binds too strongly in 21. That misses our mark of 10%.", "A harder search from other starts, begun on another potential, was made for 24 random cases of this sort. It changed none of 31 barriers by over 0.03 eV, and 2 more had a value in only one of the searches. Rearranged structures are only met by chance, and it met one over 0.1 eV below the usual search's lowest in 1 of those cases. In one its lowest site was 1.6 eV (20%) higher.", "In 15 random cases on flat metals, two more layers with a finer k-mesh and more vacuum changed barriers by a mean of 0.01 eV (2% of their mean size) and at most 0.03 eV, and adsorption energies by a mean of 0.04 eV (1% or less of their mean size) and at most 0.14 eV. In 1 case the larger cell gave no barrier. In one more the two cells' lowest sites were unlike structures, 2.8 eV apart.", "In 11 random cases on flat metals, a wider cell changed barriers by a mean of 0.01 eV (3% of their mean size) and at most 0.07 eV, and adsorption energies by a mean of 0.04 eV (1% of their mean size) and at most 0.11 eV. In one more the two cells' lowest sites were unlike structures, 1.1 eV apart."], "meanings": "An adsorption energy is from the clean slab and the free atom, and is negative where the atom binds. A barrier for hopping is the highest saddle on the lowest route that was found from the adatom's lowest site to a copy of it, less that site's energy. A structure counts as rearranged, and not as a site, if an atom of the slab has left its place, or if the adatom lies over 2 Å below where it would touch the slab from above (by covalent radii).", "doubts": ["Some of these results are doubtful; see the notes after them."], "energies_eV": {"barrier for hopping, in the easiest direction": {"PBEsol": 0.34, "r²SCAN+rVV10": 0.329, "RPBE": 0.319}, "adsorption energy": {"PBEsol": -8.39, "r²SCAN+rVV10": -7.833, "RPBE": -7.042}}, "agreement_between_methods": ["The barrier for hopping spans 0.021 eV among these 3 methods, or 6% of their mean size.", "The adsorption energy spans 1.348 eV among these 3 methods, or 17% of their mean size.", "They agree on the sign of each energy that more than one of them gives."], "rates_per_second": {"about": "At 25, 100, 250 and 400 °C, for crossing one copy of that saddle from the site that its barrier counts from, by transition-state theory with no tunnelling or recrossing. Every method takes PBEsol's prefactors, which treat the adatom alone, on a held slab, as a quantum harmonic oscillator. The prefactors haven't been checked against measurements, and an error of 0.1 eV in a barrier changes a rate 49-fold at 25 °C and 5.6-fold at 400 °C.", "hopping, in the easiest direction": {"prefactor": "2.4e12, 2.4e12, 2.4e12, 2.4e12 (from vibrations of 2.8, 2.8 and 6.0 THz at the site, and 3.4 and 5.9 THz across the saddle)", "PBEsol": "4.3e6, 6.1e7, 1.3e9, 6.8e9", "r²SCAN+rVV10": "6.6e6, 8.6e7, 1.6e9, 8.2e9", "RPBE": "9.7e6, 1.2e8, 2.0e9, 9.8e9", "fastest_over_slowest": "2.3, 1.9, 1.6, 1.4"}}, "routes_in_PBEsol": {"barrier for hopping, in the easiest direction": "Routes of this height span the whole plane. On the corrected potential one of them has 2 moves, of 1.5 and 1.5 Å, and advances by (-1.3, 2.2) Å."}, "sites_and_saddles_in_PBEsol": {"lowest site": {"place": "an hcp hollow (above an atom of the second layer)", "nearest_neighbours_A": "3 Rh at 2.32", "height_over_the_clean_slab's_outermost_atom_A": 1.83, "most_displaced_atom_of_the_slab": "Rh, by 0.14 Å", "adatom's_Bader_charge_e": 1.04, "adatom's_Hirshfeld_moment_muB": 0.0, "change_in_the_work_function_eV": -1.12, "atoms_around_the_adatom_A": "Ta 0.00 0.00 0.00; Rh 1.36 0.79 -1.71; Rh 0.00 -1.58 -1.71; Rh -1.37 0.79 -1.71; Rh 0.00 3.01 -1.81; Rh 2.61 -1.51 -1.81; Rh -2.61 -1.51 -1.81; Rh 0.00 0.00 -4.01"}, "saddle of the hop": {"energy_over_the_lowest_site_eV": 0.34, "place": "a bridge", "nearest_neighbours_A": "2 Rh at 2.28, 1 Rh at 2.62", "height_over_the_clean_slab's_outermost_atom_A": 1.81, "most_displaced_atom_of_the_slab": "Rh, by 0.31 Å", "adatom's_Bader_charge_e": 1.04, "adatom's_Hirshfeld_moment_muB": 0.0, "change_in_the_work_function_eV": -1.06, "adatom's_rough_share_of_the_motion_along_the_path": 0.85, "atoms_around_the_adatom_A": "Ta 0.00 0.00 0.00; Rh -1.40 -0.06 -1.80; Rh 1.40 -0.06 -1.80; Rh 0.00 2.15 -1.50; Rh 0.00 -2.29 -1.63; Rh 2.62 2.20 -1.80; Rh -2.62 2.20 -1.80; Rh 2.61 -2.33 -1.80; Rh -2.61 -2.33 -1.80; Rh 0.00 -0.83 -4.01"}, "other site 1": {"energy_over_the_lowest_site_eV": 0.149, "place": "an fcc hollow (above no atom of the second layer)", "nearest_neighbours_A": "3 Rh at 2.32", "height_over_the_clean_slab's_outermost_atom_A": 1.89, "most_displaced_atom_of_the_slab": "Rh, by 0.18 Å", "adatom's_Bader_charge_e": 1.04, "adatom's_Hirshfeld_moment_muB": 0.0, "change_in_the_work_function_eV": -1.12, "atoms_around_the_adatom_A": "Ta 0.00 0.00 0.00; Rh 1.35 -0.78 -1.72; Rh 0.00 1.56 -1.72; Rh -1.35 -0.78 -1.72; Rh -2.61 1.51 -1.87; Rh 0.00 -3.01 -1.87; Rh 2.61 1.51 -1.87"}}, "clean_surface": {"work_function_eV": {"PBEsol": 5.37, "r²SCAN+rVV10": 5.32, "RPBE": 5.04}, "top_layer's_d_band_centre_from_the_Fermi_level_eV": {"PBEsol": {"Rh": -2.06}}, "largest_Hirshfeld_moment_of_an_atom_muB": {"PBEsol": 0.0, "r²SCAN+rVV10": 0.25, "RPBE": 0.0}}, "free_atom": {"moment_muB": {"PBEsol": 3.0, "r²SCAN+rVV10": 3.0, "RPBE": 3.0}}, "notes_on_the_results": {"doubts": ["The clean slab is magnetic in r²SCAN+rVV10 (up to 0.25 μB on an atom), but not in PBEsol and RPBE. That magnetism may be an error of the functional, which its values then carry."]}, "run_times": ["r²SCAN+rVV10 relaxation of a bulk metal in the DFT code (1 atoms): 9 s on 8 vCPUs (AMD EPYC).", "r²SCAN+rVV10 relaxation of a clean slab (64 atoms): 1,235 s on 16 vCPUs (AMD EPYC).", "PBEsol relaxation of a bulk metal in the DFT code (1 atoms): 8 s on 8 vCPUs (AMD EPYC).", "PBEsol relaxation of a clean slab, 2 runs (64 atoms): 168 to 600 s each on 16 vCPUs (Intel Xeon).", "search for sites and paths on the learned potential PET-MAD-S v1.6.0 (65 atoms): 212 s on 8 vCPUs (AMD EPYC).", "PBEsol single points that steer the search in the DFT code, 3 runs (65 atoms): 10 to 21 s each on one H100.", "search for sites and paths on the learned potential PET-MAD-S v1.6.0, corrected to the DFT points so far, 2 runs (65 atoms): 140 to 200 s each on 8 vCPUs (AMD EPYC, Intel Xeon).", "PBEsol points that settle a minimum, and its search for lower states, in the DFT code, 2 runs (65 atoms): 32 to 34 s each on one H100.", "PBEsol points that settle a saddle, and its search for lower states, in the DFT code (65 atoms): 54 s on one H100.", "PBEsol single point of a clean slab, with the search for lower states, in the DFT code (64 atoms): 318 s on 16 vCPUs (AMD EPYC).", "PBEsol states of a free atom in the DFT code (1 atoms): 16 s on 8 vCPUs (AMD EPYC).", "PBEsol single points for the adatom's vibrations in the DFT code, 2 runs (65 atoms): 19 to 27 s each on one H100.", "r²SCAN+rVV10 single point of a clean slab, with the search for lower states, in the DFT code (64 atoms): 575 s on 16 vCPUs (Intel Xeon).", "r²SCAN+rVV10 states of a free atom in the DFT code (1 atoms): 49 s on 8 vCPUs (AMD EPYC).", "r²SCAN+rVV10 points that settle a minimum, and its search for lower states, in the DFT code, 2 runs (65 atoms): 45 s each on one H100.", "r²SCAN+rVV10 points that settle a saddle, and its search for lower states, in the DFT code (65 atoms): 70 s on one H100.", "RPBE relaxation of a bulk metal in the DFT code (1 atoms): 8 s on 8 vCPUs (AMD EPYC).", "RPBE relaxation of a clean slab, 2 runs (64 atoms): 70 to 372 s each on 16 vCPUs (AMD EPYC, Intel Xeon).", "RPBE single point of a clean slab, with the search for lower states, in the DFT code (64 atoms): 419 s on 16 vCPUs (Intel Xeon).", "RPBE states of a free atom in the DFT code (1 atoms): 17 s on 8 vCPUs (AMD EPYC).", "RPBE points that settle a minimum, and its search for lower states, in the DFT code, 2 runs (65 atoms): 28 to 33 s each on one H100.", "RPBE points that settle a saddle, and its search for lower states, in the DFT code (65 atoms): 56 s on one H100."]}